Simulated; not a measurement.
{"formula": "Ca2IrSi2", "space_group": "C2/m", "property": "Mössbauer parameters", "of": {"nucleus": "193Ir"}, "method": {"name": "r²SCAN", "program": "dft", "known_error": "These runs use's own PAW data, which differ from the ground state's."}, "notes": ["Spin–orbit coupling is left out, which can move the gradients at and beside Ir. In our tests it moved some heavy elements' by next to nothing, and Bi's in Bi₂Se₃ by over half.", "The line was fitted to shifts from −2.26 to +0.26 mm/s, so one outside that range may be further off."], "values": {"sites": {"Ir": {"isomer_shift_mm_per_s": 0.31, "quadrupole_splitting_mm_per_s": -1.93, "Vzz_1e21_V_per_m2": -12.2, "asymmetry": 0.42, "Vzz_axis": "at 88° to its shortest bond (to Si)"}}}, "structure": {"cell": {"a": 10.921, "b": 4.253, "c": 10.206, "beta": 120.22}, "sites": [["Ca", "4i", 0.0096, 0, 0.1785], ["Ca", "4i", 0.1858, 0, 0.6065], ["Ir", "4i", 0.2747, 0, 0.1255], ["Si", "4i", 0.3447, 0, 0.9385], ["Si", "4i", 0.4986, 0, 0.3777]], "relaxed_in": "r²SCAN", "starting_structure": "a calculated one from the Open Quantum Materials Database"}, "ground_state": {"method": "r²SCAN", "program": "dft", "energy_above_hull_meV_per_atom": 25, "magnetic_order": "none"}, "notes_on_the_results": {"notes": ["The parameters are for atoms at rest. Velocities are for the γ ray of 73 keV. The splitting has the sign of eQVzz, for the ground level's tabulated quadrupole moment Q of +751 mb (Stone, IAEA, INDC(NDS)-0833, 2021).", "By Löwdin's projections in the DFT code, Ir's d orbitals hold 8.13 electrons, and dxy + dx²−y² − (dxz + dyz)/2 − dz² is −0.14, with z along the axis of Vzz. These counts move charge from anions to cations, so they compare only between sites with like neighbours, and to about 0.03 electron. A positive imbalance makes Vzz more positive, but uneven p orbitals, which aren't counted, often outweigh it.", "The isomer shift is against Ir metal, from the density at the nucleus by a straight line that is fitted to the measured shifts of 7 sites. So few sites make the known error itself unsure, and five of them are complex ions, which we calculated in salts of our own choice."]}, "run_times": {"this_property": ["r²SCAN single point with electric field gradients (10 atoms, 2,160 k-points): 27 s on 16 vCPUs (AMD EPYC).", "r²SCAN single point with electric field gradients on a coarser k-mesh as a check (10 atoms, 900 k-points): 2.3 min on 4 vCPUs (Intel Xeon).", "r²SCAN single point (10 atoms, 480 k-points): 13 s on 16 vCPUs (AMD EPYC).", "Together these used 20 vCPU-minutes."]}}